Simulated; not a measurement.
{"formula": "LaY3B24", "space_group": "P4/mmm", "property": "optical response and colour of a metal", "method": {"name": "r²SCAN", "program": "dft", "known_error": "In our tests on 21 metals, its reflectance near 633 nm missed the measured one by 4 percentage points in the median, but by 19 to 28 in copper, TiN and AuAl₂, and in an earlier test by 38 in VN."}, "notes": ["The spectrum is that of independent particles, without local fields or spin–orbit coupling. The free electrons' damping isn't calculated, but taken as 0.1 eV. The transitions between bands are smeared by 0.1 eV, and their lifetimes, which would smooth peaks and dips, are left out.", "A reflectance is a flat surface's at normal incidence, and the colour is that of its mirror reflection in daylight. They and ε are means over polarisations. The film is free-standing and has that mean ε, and the sunlight is AM1.5G. The sphere is far smaller than the wavelength, and a value for a range is a mean over photon energy. The dip is the lowest clear local minimum from 390 to 750 nm, and its place is only rough.", "r²SCAN misplaces the f levels of La, so the transitions from or to them are unreliable.", "The lowest plasmon is taken as the first energy at which ε₁ rises through zero with an ε₂ under 2, or under 5 if that zero is sharp. The strongest peak of energy loss can lie far higher."], "values": {"unscreened_plasma_energy_of_free_electrons_eV": 5.58, "least_unscreened_plasma_energy_over_polarisations_eV": 5.22, "polarisation_of_plasmon_and_onset": "none, as they are those of the mean ε", "lowest_plasmon_eV": 1.88, "interband_onset_eV": null, "width_of_clear_window_above_plasmon_eV": 0.21, "reflectance_percent": {"450 nm": 27, "550 nm": 16, "633 nm": 5, "650 nm": 10}, "permittivity_at_633_nm": {"ε1": 1.2, "ε2": 1.1}, "dip_in_reflectance": {"wavelength_nm": 630, "reflectance_percent": 5}, "interband_ε2": {"0.5 eV": 9.8, "0.75 eV": 2.5, "1 eV": 1.3, "1.25 eV": 0.88, "1.5 eV": 0.68, "2 eV": 0.78, "3 eV": 6.6, "5 eV": 8.5}, "colour_CIELAB": {"L*": 46, "a*": -7, "b*": -22, "C*": 23}, "sunlight_absorbed_by_an_opaque_piece_percent": 43, "daylight_through_a_10_nm_film_percent": 78, "width_of_hyperbolic_range_eV": 0.0, "absorption_of_a_small_sphere_in_water_um2_per_um3": {"400 to 700 nm": 10, "700 to 1350 nm": 27}, "mean_interband_ε2_from_800_to_2500_nm": 2.1}, "structure": {"cell": {"a": 4.106, "c": 16.426}, "sites": [["La", "1a", 0, 0, 0], ["Y", "1b", 0, 0, 0.5], ["Y", "2g", 0, 0, 0.2469], ["B", "2h", 0.5, 0.5, 0.0507], ["B", "2h", 0.5, 0.5, 0.2017], ["B", "2h", 0.5, 0.5, 0.3008], ["B", "2h", 0.5, 0.5, 0.4504], ["B", "8t", 0.1991, 0.5, 0.3756], ["B", "8t", 0.1992, 0.5, 0.1269]], "relaxed_in": "r²SCAN", "starting_structure": "a guess, made by putting other elements into another crystal's structure, and relaxing or resizing it with learned potentials"}, "ground_state": {"method": "r²SCAN", "program": "dft", "energy_above_hull_meV_per_atom": 10, "magnetic_order": "none"}, "notes_on_the_results": {"notes": ["The free electrons' plasma energy is 5.58 eV (5.8 across c and 5.2 along c). With the transitions between bands, the lowest plasmon lies at 1.88 eV, where the mean ε₁ rises through zero and ε₂, with the free electrons' part, is 1.1. By axis, the lowest plasmons are: 1.87 eV across c and 1.90 eV along c.", "Up to 8 eV, the mean ε₂ of the transitions between bands has a local peak of 9.8 at 3.4 eV. It is already over 1 at 0.3 eV, the lowest energy that is looked at, so no onset is given. But it falls under 1 higher up. Counting only energies below 5 eV, it stays there longest from 1.16 eV, and that stretch ends at 2.08 eV. It stays under 1 from the plasmon up to 2.08 eV, which is a clear window of 0.21 eV.", "Between 0.5 and 5 eV, a small sphere of it in water absorbs with its most prominent peak at 1.66 eV, where its cross-section for each volume is 140 μm² per μm³ and ε is −3.5 + 1.1i for the polarisation that absorbs most. The sphere's plasmon needs ε₁ near −3.5 and a small ε₂.", "From 6.71 eV to 7.01 eV, ε₁ is negative for one polarisation and positive for another. But to count as hyperbolic it has to be larger in size than ε₂ in both, and no such range is 0.05 eV wide. Within that stretch it comes nearest at 6.95 eV, where ε is 0.15 + 6.1i across c and −0.16 + 6.0i along c."]}, "run_times": {"this_property": ["r²SCAN single point with independent-particle optics (28 atoms, 256 k-points, 128-point k-mesh for the optics, 181 bands, k·p interpolation between the k-points): 46 s on 16 vCPUs (AMD EPYC)."]}}